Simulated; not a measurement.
{"formula": "Li4B9S9", "space_group": "P-1", "property": "refractive index and optical absorption", "method": {"name": "r²SCAN by independent particles, moved to HSE06's gap, without excitons, local fields, phonons or spin–orbit coupling", "program": "dft", "known_error": "In our tests on 54 crystals with direct gaps over 1.2 eV, it missed the refractive index measured below the gap by 3% on average, while Abbe numbers were about a quarter too high, and absorption near the edge was often only half the measured."}, "notes": ["The onsets share the error of HSE06's gap. In our tests on 150 semiconductors to which it gave 1 to 4 eV, HSE06 missed the measured gap by 0.3 eV on average, and was up to about 1 eV too narrow in ionic ones.", "Coordinates of k are in the reciprocal axes of the conventional cell.", "The remaining notes are on the crystal's structure and ground state.", "The gap in r²SCAN is typically 20 to 30% too narrow, by our tests."], "caution": "The crystal's structure or ground state is in some doubt; see the notes after the results.", "structure": {"cell": {"a": 9.434, "b": 8.824, "c": 9.366, "alpha": 89.88, "beta": 96.38, "gamma": 93.77}, "sites": [["Li", "2i", 0.2154, 0.3455, 0.3638], ["Li", "2i", 0.1145, 0.7041, 0.3925], ["Li", "2i", 0.1453, 0.4581, 0.9234], ["Li", "2i", 0.4901, 0.3852, 0.6358], ["B", "2i", 0.2341, 0.6658, 0.1448], ["B", "2i", 0.2274, 0.1715, 0.674], ["B", "2i", 0.3528, 0.949, 0.0829], ["B", "2i", 0.3518, 0.0973, 0.9508], ["B", "2i", 0.3665, 0.903, 0.8996], ["B", "2i", 0.3708, 0.6991, 0.6738], ["B", "2i", 0.4531, 0.1245, 0.1218], ["B", "2i", 0.472, 0.8148, 0.038], ["B", "2i", 0.4705, 0.0512, 0.8262], ["S", "2i", 0.1057, 0.5131, 0.1815], ["S", "2i", 0.0956, 0.2057, 0.5311], ["S", "2i", 0.1923, 0.8621, 0.1592], ["S", "2i", 0.194, 0.1913, 0.8644], ["S", "2i", 0.2391, 0.7802, 0.7748], ["S", "2i", 0.3179, 0.5772, 0.5212], ["S", "2i", 0.4084, 0.6193, 0.0914], ["S", "2i", 0.4061, 0.1115, 0.6403], ["S", "2i", 0.439, 0.2597, 0.27]], "relaxed_in": "r²SCAN", "starting_structure": "a guess, made by putting other elements into another crystal's structure, and relaxing or resizing it with learned potentials"}, "values": {"refractive_index_at_long_wavelengths": 2.03, "electronic_permittivity": 4.13, "refractive_index_at_589_nm": 2.1, "refractive_index_at_589_nm_by_polarisation": {"at 35° from b": 2.05, "at 46° from a": 2.1, "at 45° from a": 2.14}, "birefringence_at_long_wavelengths": 0.081, "birefringence_at_589_nm": 0.094, "abbe_number": 22, "onset_of_direct_absorption_at_1_per_μm_eV": 3.83, "onset_above_band_gap_eV": 0.17, "onset_of_direct_absorption_at_10_per_μm_eV": 4.48, "direct_absorption_at_589_nm_per_μm": 0, "efficiency_of_an_ideal_solar_cell_0.5_μm_thick_by_direct_absorption_percent": 0.3}, "ground_state": {"method": "r²SCAN", "program": "dft", "energy_above_hull_meV_per_atom": 0, "magnetic_order": "none"}, "notes_on_the_results": {"notes": ["Every transition is moved up by 0.66 eV, which makes the least direct gap 3.68 eV, as in HSE06. The band gap in HSE06 is 3.66 eV, and without phonons nothing is absorbed between the two.", "The transition across r²SCAN's least direct gap, at the zone-boundary point k = (0, 0.5, 0), is weak: its Kane energy 2|p|²/m is 0.11 eV, as a mean over polarisations. The first transition at that point whose mean Kane energy is 1 eV or more lies 1.23 eV higher.", "Some polarisation reaches 1 per μm at 3.71 eV, and at 4.19 eV all of them do, a spread of 0.48 eV. The first polarisation lies at 46° from c and the last at 37° from a, 59° apart. In between, the strongest absorption falls back to 1.3 per μm, at 3.95 eV.", "Up to 11 eV, the mean ε₂, smoothed by 0.1 eV, has a peak of 6.2 at 9.2 eV.", "The remaining notes are on the crystal's structure and ground state.", "The crystal's relaxation moved far from the starting structure."]}, "run_times": {"this_property": ["HSE06 single point with band energies (44 atoms, 8 k-points, bands at 5 k-points): 56 s on 32 vCPUs (Intel Xeon).", "r²SCAN single point with independent-particle optics (44 atoms, 24 k-points, 246 bands, k·p interpolation between the k-points): 68 s on 16 vCPUs (Intel Xeon).", "r²SCAN single point with independent-particle optics (44 atoms, 24 k-points, 1 k-point for the optics, 75 empty bands): 36 s on 16 vCPUs (Intel Xeon).", "Together these used 58 vCPU-minutes."]}}